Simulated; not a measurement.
{"formula": "K7Nb(SO4)6", "space_group": "R-3", "property": "Bader charges", "method": {"name": "r²SCAN, with Bader's analysis of the density", "program": "our DFT code", "known_error": "In our tests on over 100 crystals, our DFT code's and VASP's mean charges of an element differed by 0.01 e in the median, and by about 0.3 e at most, in perchlorates, where our DFT code's match a calculation with all the electrons."}, "notes": ["Sites are numbered by element in the order of the structure's list, and are given only where an element's atoms differ by 0.05 e or more.", "A Bader charge is not an oxidation state: in a salt it's usually smaller, and in an alloy it also counts how the atoms share the space.", "Our own script averages the atoms' charges, and gives any maximum of the density on a bond between two like atoms of a non-metal or metalloid to those atoms.", "The remaining notes are on the crystal's structure and ground state.", "In a wide-gap oxide of Ti, V, Nb, Ta, Mo or W, the gap in r²SCAN is typically 0 to 15% below the measured edge of absorption, by our tests."], "structure": {"cell": {"a": 15.263, "c": 9.234}, "sites": [["K", "3a", 0, 0, 0], ["K", "18f", 0.0497, 0.447, 0.7814], ["Nb", "3b", 0, 0, 0.5], ["S", "18f", 0.0333, 0.1914, 0.7249], ["O", "18f", -0.0042, 0.7385, 0.3347], ["O", "18f", 0.0114, 0.8473, 0.1325], ["O", "18f", 0.0149, 0.9026, 0.3775], ["O", "18f", 0.0887, 0.8579, 0.7235]], "relaxed_in": "r²SCAN", "starting_structure": "a measured one from the Crystallography Open Database"}, "values": {"mean_charges_e": {"K": 0.9, "Nb": 2.97, "S": 4.07, "O": -1.4}, "charges_of_unlike_sites_e": {"O1": -1.43, "O2": -1.43, "O3": -1.32, "O4": -1.43}, "mean_basin_volumes_Å3": {"K": 20.5, "Nb": 9.0, "S": 3.7, "O": 17.7}}, "ground_state": {"method": "r²SCAN", "program": "our DFT code", "energy_above_hull_meV_per_atom": 0, "magnetic_order": "none"}, "notes_on_the_results": {"notes": ["The basins leave out 3% of the cell, where the density is under 0.001 electrons per bohr³."]}, "run_times": {"this_property": ["Our DFT code, r²SCAN single point with Bader charges (38 atoms, 4×4×4 k-mesh): 23 s on 16 vCPUs (AMD EPYC)."]}}